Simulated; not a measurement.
{"material": "amorphous Ta₅₂Hf₄₈ oxide", "nominal_atomic_percent": {"Hf": 14.72, "O": 69.33, "Ta": 15.95}, "how_its_cells_were_made": "The learned potential PET-MAD-S 1.6 cooled 6 melts of about 100 atoms (starting temperature 4300 to 4500 K) at 95 to 99 K/ps, with its pressure corrected to DFT's, to 45% of their starting temperature, and then to 300 K in a few ps. VASP, in r²SCAN+rVV10 without spin, then relaxed each glass's atoms and volume at 0 K. Springs kept the hot anions from pairing. So fast a quench leaves more disorder than a real glass has, and the composition may really crystallise or unmix.", "cell": "Number 3 of 6. One cell's values scatter about the glass's.", "atoms_in_the_cell": {"Hf": 15, "O": 70, "Ta": 16}, "structure": {"method": "A learned potential's quench, last relaxed in r²SCAN+rVV10 by our DFT code.", "cubic_cell_side_angstrom": 11.019, "positions_angstrom": {"Hf": [[4.55, 4.55, 0.38], [9.14, 6.82, 5.01], [7.01, 9.14, 5.14], [6.73, 9.4, 8.71], [3.49, 5.81, 6.49], [0.04, 5.14, 8.99], [10.52, 2.16, 9.49], [3.69, 5.25, 3.2], [3.41, 8.32, 4.38], [9.55, 9.38, 2.66], [9.56, 3.66, 6.03], [6.61, 1.1, 6.74], [3.18, 2.75, 8.77], [0.81, 8.02, 7.2], [6.09, 10.13, 1.18]], "O": [[7.64, 6.2, 0.78], [4.51, 3.31, 2.58], [3.91, 6.61, 0.19], [0.96, 3.0, 2.72], [0.25, 5.42, 1.81], [0.03, 1.05, 7.81], [5.31, 1.94, 5.48], [2.64, 1.49, 7.06], [3.65, 2.76, 10.92], [2.18, 9.78, 7.87], [10.36, 6.85, 6.65], [4.35, 6.42, 4.79], [4.09, 9.98, 0.34], [8.17, 2.2, 6.05], [7.34, 0.76, 8.62], [8.99, 8.84, 4.54], [3.17, 3.85, 7.02], [3.79, 7.2, 7.99], [4.92, 10.39, 8.82], [2.69, 8.43, 10.13], [1.61, 6.05, 7.97], [7.83, 5.13, 9.0], [6.12, 0.93, 0.22], [7.37, 9.62, 10.62], [0.7, 2.1, 0.15], [6.34, 10.08, 6.79], [1.32, 8.16, 1.14], [9.95, 3.69, 7.97], [0.05, 8.56, 9.12], [3.12, 1.68, 4.18], [0.96, 1.08, 5.07], [6.43, 3.84, 10.88], [2.21, 7.44, 5.81], [7.44, 6.65, 3.79], [8.45, 2.62, 10.08], [10.26, 4.03, 10.48], [2.54, 0.91, 1.87], [0.57, 3.49, 5.94], [5.39, 5.62, 2.08], [2.74, 4.43, 4.71], [1.27, 3.46, 9.04], [3.79, 4.8, 9.48], [5.24, 8.25, 1.61], [8.91, 3.94, 1.65], [8.28, 5.21, 6.21], [3.04, 7.09, 2.72], [0.09, 9.61, 6.28], [5.46, 5.34, 7.02], [7.46, 8.95, 2.32], [2.94, 9.54, 2.72], [5.27, 8.87, 4.41], [9.72, 6.3, 10.42], [5.3, 2.34, 8.5], [0.26, 10.38, 3.06], [8.69, 0.3, 2.51], [10.04, 5.08, 4.34], [2.59, 0.89, 9.59], [10.06, 0.23, 10.1], [10.06, 7.4, 2.68], [8.65, 9.33, 8.27], [7.45, 0.13, 4.96], [9.76, 2.6, 4.09], [6.9, 2.51, 3.32], [2.75, 4.53, 1.46], [1.2, 6.16, 10.44], [2.55, 10.11, 5.1], [9.79, 8.78, 0.65], [5.43, 0.24, 2.77], [6.43, 7.46, 8.71], [7.52, 7.56, 6.29]], "Ta": [[3.24, 8.33, 1.11], [2.11, 2.58, 1.17], [2.91, 6.54, 9.5], [3.25, 10.23, 9.46], [8.27, 1.46, 3.88], [1.92, 0.05, 3.53], [5.03, 1.84, 3.6], [6.73, 7.03, 2.14], [8.43, 4.63, 10.78], [10.87, 7.02, 0.87], [9.63, 9.5, 9.85], [7.02, 6.09, 7.53], [2.21, 2.79, 5.61], [10.4, 4.06, 2.77], [6.61, 2.03, 9.89], [1.16, 0.07, 6.73]]}}, "density": {"method": "The volume that VASP's r²SCAN+rVV10 gave after the learned potential's quench.", "known_error": "It was 4% from the measured density (root mean square) in 45 oxide glasses and dense films.", "g_per_cm3": 8.31}, "thermal_conductivity": {"method": "Calculated by the harmonic theory of Allen and Feldman, in r²SCAN+rVV10 without spin, by our plane-wave PAW DFT code. That relaxed the cell's atoms again at its volume, to 0.003 eV/Å, and found its force constants by perturbation theory, at 500 eV and Γ. They were interpolated to 4×4×4 wavevectors, with the long-ranged forces of the Born charges. A mode's diffusivity sums its couplings to the others by the heat flux, and we gave that sum's delta function a Gaussian's standard deviation of 1.1 meV, which is four spacings of the lower half of the modes. The modes have Bose–Einstein statistics, and the structure is frozen at every temperature. Anharmonicity, the long free paths of sound waves, any electrons' heat and a film's interfaces are left out.", "known_error": "It usually reads low, and it failed its check on films. For about 55 bulk oxide glasses at room temperature, it gave a median 0.8 of the measured value, and 0.65 to 1.1 for eight in ten. About a quarter of those were measured as diffusivities, which we multiplied by our own heat capacities. For 19 oxide and nitride films the median was 0.8 too, but that range was 0.5 to 1.6, and it predicted the changes between one laboratory's films no better than assuming none. In–Zn and In–Ga–Zn oxides read 0.45 to 0.75, and no oxide of Hf or Zr could be checked. Other temperatures are nearly unchecked, and the cold values can be much lower still, as Si₃N₄'s was at 100 K.", "at_300_k_w_per_m_k": 0.728, "along_x_y_and_z_at_300_k_w_per_m_k": [0.692, 0.761, 0.732], "by_temperature_w_per_m_k": {"100 K": 0.366, "150 K": 0.498, "200 K": 0.597, "250 K": 0.672, "300 K": 0.728, "400 K": 0.801, "500 K": 0.844, "600 K": 0.87}}, "dielectric_response": {"method": "Perturbation theory in r²SCAN+rVV10 by our DFT code, on a shifted 2×2×2 mesh, with the ions' part from the harmonic modes at Γ. One soft mode can dominate that part in a cell.", "known_error": "These weren't themselves checked against measurements. In 356 oxide cells both constants were a median 2% above those of a method in VASP, whose static constant erred by about 25% against measured oxides. That one was 1.6 to 1.8 times too high for five of nine films with much La or Zr, and only 0.4 to 0.6 of the four highest measured constants, those of Nb₂O₅, SrTa₂O₆, LaLuO₃ and a bismuth borate.", "electronic_dielectric_constant": 4.27, "static_dielectric_constant": 17.4, "mean_born_charges_e": {"Hf": 5.26, "O": -2.45, "Ta": 5.78}}, "run_times": ["r²SCAN+rVV10 relaxation, perturbation theory with a field and Allen–Feldman sums in our DFT code (101 atoms): 807 s on 16 vCPUs (AMD EPYC)."]}